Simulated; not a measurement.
{"formula": "NbON", "space_group": "P2_1/c", "property": "infrared spectrum", "method": {"name": "r²SCAN, from the harmonic vibrations at Γ and the Born charges", "program": "dft", "known_error": "In our tests of r²SCAN on 200 measured infrared and Raman lines of 41 crystals, half of the frequencies were within 1.6% and nine in ten within 7%, soft ones worst, but no intensity was compared with a measurement."}, "notes": ["By symmetry, the optical modes are 9Ag + 9Bg, seen in Raman spectra alone; and 8Au + 7Bu, seen in infrared spectra alone.", "The lines are at their harmonic, transverse frequencies. Stability away from Γ wasn't calculated. Intensities are areas, averaged over directions and for a mole of the formula as it's written. A relative one has the largest as 100, and is null where symmetry forbids the line. Brackets give the direction of the field that is absorbed. Only the main shares of the kinetic energy are given. A line with no motion named may still stretch bonds.", "The remaining notes are on the crystal's structure and ground state.", "The gap in r²SCAN is typically 20 to 30% too narrow, by our tests."], "caution": "Some of these results are doubtful; see the notes after them.", "values": {"infrared_active_lines": 15, "strongest_line_cm-1": 431, "its_intensity_km_per_mol": 1270, "total_intensity_km_per_mol": 6417, "highest_polar_longitudinal_frequency_cm-1": 805, "lines": [{"frequency_cm-1": 152, "symmetry": "Ag", "relative_intensity": null, "raman_active": true, "kinetic_energy": "O 61%, Nb 32%"}, {"frequency_cm-1": 181, "symmetry": "Bg", "relative_intensity": null, "raman_active": true, "kinetic_energy": "Nb 99%"}, {"frequency_cm-1": 188, "symmetry": "Ag", "relative_intensity": null, "raman_active": true, "kinetic_energy": "Nb 96%"}, {"frequency_cm-1": 200, "symmetry": "Ag", "relative_intensity": null, "raman_active": true, "kinetic_energy": "Nb 64%, O 35%"}, {"frequency_cm-1": 213, "symmetry": "Au (∥ b)", "relative_intensity": 2, "raman_active": false, "kinetic_energy": "Nb 96%"}, {"frequency_cm-1": 235, "symmetry": "Bg", "relative_intensity": null, "raman_active": true, "kinetic_energy": "Nb 98%"}, {"frequency_cm-1": 250, "symmetry": "Bu (⊥ b)", "relative_intensity": 13, "raman_active": false, "kinetic_energy": "O 69%, N 23%"}, {"frequency_cm-1": 256, "symmetry": "Au (∥ b)", "relative_intensity": 28, "raman_active": false, "kinetic_energy": "O 51%, Nb 49%"}, {"frequency_cm-1": 263, "symmetry": "Au (∥ b)", "relative_intensity": 2, "raman_active": false, "kinetic_energy": "Nb 60%, O 36%"}, {"frequency_cm-1": 301, "symmetry": "Ag", "relative_intensity": null, "raman_active": true, "kinetic_energy": "Nb 55%, N 30%, O 15%"}, {"frequency_cm-1": 316, "symmetry": "Bu (⊥ b)", "relative_intensity": 2, "raman_active": false, "kinetic_energy": "Nb 53%, N 35%"}, {"frequency_cm-1": 340, "symmetry": "Bg", "relative_intensity": null, "raman_active": true, "kinetic_energy": "Nb 70%, O 28%"}, {"frequency_cm-1": 368, "symmetry": "Bg", "relative_intensity": null, "raman_active": true, "kinetic_energy": "O 72%, Nb 25%"}, {"frequency_cm-1": 377, "symmetry": "Bu (⊥ b)", "relative_intensity": 58, "raman_active": false, "kinetic_energy": "O 70%, Nb 18%", "motion": "stretches Nb–O"}, {"frequency_cm-1": 398, "symmetry": "Ag", "relative_intensity": null, "raman_active": true, "kinetic_energy": "O 49%, N 47%", "motion": "stretches Nb–N and Nb–O"}, {"frequency_cm-1": 415, "symmetry": "Au (∥ b)", "relative_intensity": 61, "raman_active": false, "kinetic_energy": "N 52%, O 45%", "motion": "stretches Nb–O and Nb–N"}, {"frequency_cm-1": 424, "symmetry": "Bu (⊥ b)", "relative_intensity": 58, "raman_active": false, "kinetic_energy": "N 58%, Nb 32%", "motion": "stretches Nb–N"}, {"frequency_cm-1": 428, "symmetry": "Ag", "relative_intensity": null, "raman_active": true, "kinetic_energy": "N 41%, Nb 41%, O 17%"}, {"frequency_cm-1": 431, "symmetry": "Au (∥ b)", "relative_intensity": 100, "raman_active": false, "kinetic_energy": "N 74%", "motion": "stretches Nb–N"}, {"frequency_cm-1": 476, "symmetry": "Ag", "relative_intensity": null, "raman_active": true, "kinetic_energy": "O 48%, N 48%", "motion": "stretches Nb–O and Nb–N"}, {"frequency_cm-1": 481, "symmetry": "Bg", "relative_intensity": null, "raman_active": true, "kinetic_energy": "N 72%, O 24%", "motion": "stretches Nb–N"}, {"frequency_cm-1": 482, "symmetry": "Bu (⊥ b)", "relative_intensity": 75, "raman_active": false, "kinetic_energy": "O 44%, N 34%, Nb 22%", "motion": "stretches Nb–O and Nb–N"}, {"frequency_cm-1": 498, "symmetry": "Au (∥ b)", "relative_intensity": 12, "raman_active": false, "kinetic_energy": "O 68%, N 29%", "motion": "stretches Nb–O and Nb–N"}, {"frequency_cm-1": 504, "symmetry": "Bg", "relative_intensity": null, "raman_active": true, "kinetic_energy": "O 84%, N 15%", "motion": "stretches Nb–O"}, {"frequency_cm-1": 523, "symmetry": "Bu (⊥ b)", "relative_intensity": 83, "raman_active": false, "kinetic_energy": "N 60%, O 25%, Nb 15%", "motion": "stretches Nb–N"}, {"frequency_cm-1": 596, "symmetry": "Au (∥ b)", "relative_intensity": 1, "raman_active": false, "kinetic_energy": "O 67%, N 32%", "motion": "stretches Nb–O"}, {"frequency_cm-1": 629, "symmetry": "Ag", "relative_intensity": null, "raman_active": true, "kinetic_energy": "O 60%, N 39%", "motion": "stretches Nb–O"}, {"frequency_cm-1": 665, "symmetry": "Bg", "relative_intensity": null, "raman_active": true, "kinetic_energy": "N 70%, O 28%", "motion": "stretches Nb–N"}, {"frequency_cm-1": 702, "symmetry": "Bg", "relative_intensity": null, "raman_active": true, "kinetic_energy": "N 58%, O 41%", "motion": "stretches Nb–N and Nb–O"}, {"frequency_cm-1": 726, "symmetry": "Ag", "relative_intensity": null, "raman_active": true, "kinetic_energy": "N 85%", "motion": "stretches Nb–N"}, {"frequency_cm-1": 748, "symmetry": "Bu (⊥ b)", "relative_intensity": 6, "raman_active": false, "kinetic_energy": "N 55%, O 45%", "motion": "stretches Nb–O and Nb–N"}, {"frequency_cm-1": 788, "symmetry": "Au (∥ b)", "relative_intensity": 2, "raman_active": false, "kinetic_energy": "N 96%", "motion": "stretches Nb–N"}, {"frequency_cm-1": 809, "symmetry": "Bg", "relative_intensity": null, "raman_active": true, "kinetic_energy": "N 79%, O 21%", "motion": "stretches Nb–N"}]}, "structure": {"cell": {"a": 4.982, "b": 5.04, "c": 5.197, "beta": 99.72}, "sites": [["Nb", "4e", 0.2074, 0.0483, 0.2804], ["O", "4e", 0.4394, 0.1782, 0.6503], ["N", "4e", 0.0547, 0.7451, 0.5253]], "relaxed_in": "r²SCAN", "starting_structure": "a measured one from the Crystallography Open Database"}, "ground_state": {"method": "r²SCAN", "program": "dft", "energy_above_hull_meV_per_atom": 0, "magnetic_order": "none"}, "notes_on_the_results": {"notes": ["The second strongest line, at 523 cm⁻¹, is 83% as strong as the strongest, so a small error could make them change places.", "The Born charges, as means over directions and each element's atoms, are 6.56 for Nb, −3.03 for O and −3.53 for N."]}, "run_times": {"this_property": ["r²SCAN DFPT Γ-point phonons, permittivity and Born charges with their ground state (12 atoms, 120 k-points, further k-points of its own for the field's response): 26 s on 16 vCPUs (AMD EPYC)."]}}